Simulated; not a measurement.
{"formula": "SrPtCuGe2", "space_group": "I-4m2", "property": "optical response and colour of a metal", "method": {"name": "r²SCAN", "program": "dft", "known_error": "In our tests on 21 metals, its reflectance near 633 nm missed the measured one by 4 percentage points in the median, but by 19 to 28 in copper, TiN and AuAl₂, and in an earlier test by 38 in VN."}, "notes": ["The spectrum is that of independent particles, without local fields or spin–orbit coupling. The free electrons' damping isn't calculated, but taken as 0.1 eV. The transitions between bands are smeared by 0.1 eV, and their lifetimes, which would smooth peaks and dips, are left out.", "A reflectance is a flat surface's at normal incidence, and the colour is that of its mirror reflection in daylight. They and ε are means over polarisations. The film is free-standing and has that mean ε, and the sunlight is AM1.5G. The sphere is far smaller than the wavelength, and a value for a range is a mean over photon energy. The dip is the lowest clear local minimum from 390 to 750 nm, and its place is only rough.", "r²SCAN puts the filled d bands of Cu too high, so any transitions from them begin too low, in a true metal by some tenths of an eV.", "The lowest plasmon is taken as the first energy at which ε₁ rises through zero with an ε₂ under 2, or under 5 if that zero is sharp. The strongest peak of energy loss can lie far higher. Over 8 eV ε₁ often grazes zero, so the plasmon can be many eV wide, and another zero could have counted. Its energy hasn't been tested against measurement."], "values": {"unscreened_plasma_energy_of_free_electrons_eV": 5.46, "least_unscreened_plasma_energy_over_polarisations_eV": 5.3, "polarisation_of_plasmon_and_onset": "none, as they are those of the mean ε", "lowest_plasmon_eV": 14.35, "interband_onset_eV": null, "reflectance_percent": {"450 nm": 40, "550 nm": 31, "633 nm": 47, "650 nm": 47}, "permittivity_at_633_nm": {"ε1": -1.6, "ε2": 9.2}, "dip_in_reflectance": {"wavelength_nm": 540, "reflectance_percent": 30}, "interband_ε2": {"0.5 eV": 52, "0.75 eV": 22, "1 eV": 15, "1.25 eV": 10, "1.5 eV": 7.6, "2 eV": 8.6, "3 eV": 11, "5 eV": 6.8}, "plasmonic_quality_−ε1/ε2_at_633_nm": 0.18, "colour_CIELAB": {"L*": 67, "a*": 14, "b*": -3, "C*": 14}, "sunlight_absorbed_by_an_opaque_piece_percent": 42, "daylight_through_a_10_nm_film_percent": 49, "width_of_hyperbolic_range_eV": 0.0, "absorption_of_a_small_sphere_in_water_um2_per_um3": {"400 to 700 nm": 22, "700 to 1350 nm": 9.4}, "mean_interband_ε2_from_800_to_2500_nm": 18}, "structure": {"cell": {"a": 4.322, "c": 10.316}, "sites": [["Sr", "2a", 0, 0, 0], ["Pt", "2c", 0, 0.5, 0.25], ["Cu", "2d", 0, 0.5, 0.75], ["Ge", "4e", 0, 0, 0.3714]], "relaxed_in": "r²SCAN", "starting_structure": "a calculated one from the Alexandria database"}, "ground_state": {"method": "r²SCAN", "program": "dft", "energy_above_hull_meV_per_atom": 33, "magnetic_order": "none"}, "notes_on_the_results": {"notes": ["The free electrons' plasma energy is 5.46 eV (5.3 across c and 5.8 along c). The mean ε₁ first rises through zero at 2.18 eV, but with an ε₂ of 6.4 that is too damped to count as a plasmon. The lowest zero that is sharp, or has little loss, is the plasmon at 14.35 eV.", "Up to 8 eV, the mean ε₂ of the transitions between bands has a local peak of 11 at 3.1 eV. It is already over 1 at 0.3 eV, the lowest energy that is looked at, so no onset is given. A clear window, in which it stays under 1 just above the plasmon, is looked for only where the plasmon lies under 5 eV.", "At 633 nm, by axis, ε is 0.14 + 10i across c and −5.2 + 7.2i along c. Depending on the polarisation, it reflects 42% across c and 57% along c, a contrast of 14 points by the unrounded values.", "Between 0.5 and 5 eV, a small sphere of it in water absorbs with its most prominent peak at 2.14 eV, where its cross-section for each volume is 30 μm² per μm³ and ε is −2.6 + 5.8i for the polarisation that absorbs most. By 5 eV that cross-section has risen further, to 56. The sphere's plasmon needs ε₁ near −3.5 and a small ε₂.", "From 3.94 eV to 4.77 eV, ε₁ is negative for one polarisation and positive for another, and that is the widest of several such stretches. But to count as hyperbolic it has to be larger in size than ε₂ in both, and no such range is 0.05 eV wide. Within that stretch it comes nearest at 4.32 eV, where ε is −1.4 + 7.6i across c and 1.8 + 5.5i along c."]}, "run_times": {"this_property": ["r²SCAN single point with independent-particle optics (5 atoms, 600 k-points, 78 bands, k·p interpolation between the k-points): 58 s on 4 vCPUs (AMD EPYC)."]}}